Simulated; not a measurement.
{"formula": "PdAu14As", "space_group": "Amm2", "property": "Bader charges", "method": {"name": "r²SCAN, with Bader's analysis of the density", "program": "our DFT code", "known_error": "In our tests on over 100 crystals, our DFT code's and VASP's mean charges of an element differed by 0.01 e in the median, and by about 0.3 e at most, in perchlorates, where our DFT code's match a calculation with all the electrons."}, "notes": ["Sites are numbered by element in the order of the structure's list, and are given only where an element's atoms differ by 0.05 e or more.", "A Bader charge is not an oxidation state: in a salt it's usually smaller, and in an alloy it also counts how the atoms share the space.", "Our own script averages the atoms' charges, and gives any maximum of the density on a bond between two like atoms of a non-metal or metalloid to those atoms.", "Electrons between the atoms, as in an electride, count as an atom's unless the density has a maximum there.", "The values leave out spin–orbit coupling."], "structure": {"cell": {"a": 9.607, "b": 5.719, "c": 10.162}, "sites": [["Pd", "2a", 0, 0, 0], ["Au", "2b", 0.5, 0, 0.1686], ["Au", "2b", 0.5, 0, 0.6698], ["Au", "4c", 0.2453, 0, 0.8358], ["Au", "4c", 0.2505, 0, 0.3346], ["Au", "4d", 0, 0.248, 0.2503], ["Au", "4e", 0.5, 0.2498, 0.919], ["Au", "8f", 0.2482, 0.249, 0.0845], ["As", "2a", 0, 0, 0.5024]], "relaxed_in": "r²SCAN", "starting_structure": "a calculated one from the Alexandria database"}, "values": {"mean_charges_e": {"Pd": 0.06, "Au": -0.02, "As": 0.22}, "charges_of_unlike_sites_e": {"Au1": 0.0, "Au2": -0.01, "Au3": -0.01, "Au4": -0.01, "Au5": -0.06, "Au6": 0.0, "Au7": -0.03}, "mean_basin_volumes_Å3": {"Pd": 15.8, "Au": 17.6, "As": 16.5}}, "ground_state": {"method": "r²SCAN", "program": "our DFT code", "energy_above_hull_meV_per_atom": 74, "magnetic_order": "none"}, "run_times": {"this_property": ["Our DFT code, r²SCAN single point with Bader charges (16 atoms, 768 k-points): 2.3 min on 16 vCPUs (Intel Xeon)."]}}